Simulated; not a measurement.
{"formula": "SrRhPtSn2", "space_group": "P4/nmm", "property": "Mössbauer parameters", "of": {"nucleus": "119Sn"}, "method": {"name": "r²SCAN", "program": "dft", "known_error": "In our tests its isomer shifts missed 27 measured ones by 0.12 mm/s on average, and its splittings were typically a quarter off, and too large for tin(II)."}, "notes": ["The parameters are for atoms at rest. Velocities are for the γ ray of 23.87 keV. The splitting has the sign of eQVzz, for the excited level's tabulated quadrupole moment Q of −132 mb (Stone, IAEA, INDC(NDS)-0833, 2021). A site's number counts its element's sites in the structure's order.", "The isomer shift is against CaSnO₃ or SnO₂, from the density at the nucleus by a straight line that is fitted to the measured shifts of 27 sites. How well it ranks similar crystals hasn't been tested.", "Spin–orbit coupling is left out, which can move the gradients at and beside Pt and Sn. In our tests it moved some heavy elements' by next to nothing, and Bi's in Bi₂Se₃ by over half."], "values": {"sites": {"Sn1": {"isomer_shift_mm_per_s": 1.7, "quadrupole_splitting_mm_per_s": 0.97, "Vzz_1e21_V_per_m2": -11.7, "asymmetry": 0, "Vzz_axis": "along c"}, "Sn2": {"isomer_shift_mm_per_s": 1.7, "quadrupole_splitting_mm_per_s": 0.34, "Vzz_1e21_V_per_m2": -4.14, "asymmetry": 0, "Vzz_axis": "along c (towards a neighbouring Pt)"}}, "mean_isomer_shift_mm_per_s": 1.7}, "structure": {"origin_choice": 2, "cell": {"a": 4.527, "c": 11.015}, "sites": [["Sr", "2c", 0.25, 0.25, 0.2446], ["Rh", "2a", 0.75, 0.25, 0], ["Pt", "2c", 0.25, 0.25, 0.6339], ["Sn", "2b", 0.75, 0.25, 0.5], ["Sn", "2c", 0.25, 0.25, 0.8781]], "relaxed_in": "r²SCAN", "starting_structure": "a calculated one from the Open Quantum Materials Database"}, "ground_state": {"method": "r²SCAN", "program": "dft", "energy_above_hull_meV_per_atom": 0, "magnetic_order": "none"}, "notes_on_the_results": {"notes": ["By Löwdin's projections, Sn1's valence shell holds 1.36 s and 2.70 p electrons, of which the p orbital along the axis of Vzz holds 1.03 electrons, and the two across it 0.84 each on average; Sn2's valence shell holds 1.33 s and 2.76 p electrons, of which the p orbital along the axis of Vzz holds 0.96 electrons, and the two across it 0.90 each on average. These counts move charge from anions to cations, so they compare only between sites with like neighbours, and to about 0.03 electron. In our tests an imbalance of under 0.2 electron followed the gradient poorly. In a few test crystals an s electron was worth about +3.6 mm/s of shift, and a p electron −0.4."]}, "run_times": {"this_property": ["r²SCAN single point with electric field gradients (10 atoms, 1,690 k-points): 19 s on 16 vCPUs (AMD EPYC).", "r²SCAN single point with electric field gradients (10 atoms, 784 k-points): 29 s on 4 vCPUs (AMD EPYC).", "r²SCAN single point (10 atoms, 384 k-points): 31 s on 4 vCPUs (AMD EPYC).", "Together these used 9.1 vCPU-minutes."]}}